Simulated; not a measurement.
{"pair": "Lu–Os", "atomic_numbers": [71, 76], "series": ["Short-range repulsion between Lu and another atom", "Short-range repulsion between Os and another atom"], "about": "The energy of two neutral atoms as they're pushed together, over that of the separate atoms in the same method. It sets how an ion scatters and slows in plasma etching, sputtering and implantation. Each value is that of the lowest electronic state found with the nuclei at rest. A real collision can be too fast to stay in that state, and can eject electrons, and in a solid the neighbours change the last few eV.", "method": "All-electron calculations in PySCF, spin-unrestricted, with scalar relativity (spin-free X2C), Gaussian nuclei, density fitting and no spin–orbit coupling. The basis is Dyall's uncontracted all-electron triple-zeta one, to which we added even-tempered diffuse functions, and d and f functions in its gaps. It has no counterpoise correction. Of the functionals, r²SCAN is the main one, and only ωB97M-V has a term for dispersion.", "search": "At each distance r²SCAN searched the spins and the numbers of filled σ, π, δ and φ orbitals, in the like double-zeta basis, with real orbitals and the symmetry C2v. It moved one electron at a time, tried the neighbouring distances' configurations and orbitals, and tried opposite spins on the two atoms. The other methods ranked up to twelve of its configurations within 2 eV of its lowest, in that basis. Its own lowest few and each of theirs were then run in the triple-zeta basis, where each method gives its lowest. They all start from r²SCAN's orbitals, so they can miss a state that it puts higher or lacks, as where Hartree–Fock would part the two spins further, or slide into another of the same symmetry. No solution's stability was tested, so one may be a saddle point, and too high. For each free atom, up to eight within 2 eV were run in every method. A d-block atom was also run from every high-spin filling of its s and d orbitals, and of their hybrids. Under about 100 eV, Hartree–Fock then made a like search of its own for the pair, and gives the lower of its two results. MP2 and CCSD(T) weren't run on that search's states.", "correlated_methods": "CCSD(T) is unrestricted MP2 in the triple-zeta basis, plus the difference between CCSD(T) and MP2 in the double-zeta one, without its highest empty orbitals. For the pair it's the lowest over the configurations that are lowest in r²SCAN, ωB97M-V or MP2. A run with an amplitude over 0.6 has broken down, and isn't counted, for the pair or for an atom. CCSD(T) also needs the same Hartree–Fock determinant in both bases. So under 100 eV it isn't given where a jump in the difference between their MP2 correlation energies suggests otherwise, as at about 0.2% of points. MP2 and CCSD(T) correlate the outer 31 of the 147 electrons, and are given only at distances where a gap still lies between those and the rest. In MP2 tests of four heavy pairs that freeze shallow shells, that raised the repulsion by up to 4% at 20 to 110 eV, and by up to 16% at a few eV.", "formulas": "ZBL, Kr–C and Molière aren't calculations of this pair. They're the general screened Coulomb formulas that simulators of sputtering and implantation use, with the last two on Firsov's screening length, as in SDTrimSP's manual (Mutzke et al., report IPP 2019-02).", "numerical_checks": "A sample of 89 pairs was searched again, about twice as widely. Atoms with open d shells are the hardest to search, and there is one such atom in 39 of those pairs, and two in 14. Of the sample's 1845 distances, the second search was over 0.05 eV lower at 5 (at worst by 0.08 eV, for Mg–La at 2.2 Å, or 4% of its energy of 2.11 eV), and the first at 4 (at worst by 0.12 eV, for Br–Zr at 2 Å, or 7.1% of its energy of -1.67 eV). At 24 test geometries of 12 pairs, a much finer grid, exact integrals on the same density, and dropping fewer nearly dependent functions each moved r²SCAN's repulsion by at most 0.004 eV, and at most 0.7%.", "lab_check": "This sort of pair hasn't been checked against measurements, which we have only for pairs of noble gases. Pairs of noble gases missed our check against 26 curves of 14 pairs, which were fitted to the scattering of fast beams between 1954 and 1974, and mostly come from one review (Leonas, Sov. Phys. Usp. 15, 266 (1973)). At the middles of those curves, from 0.4 to 78 eV, r²SCAN's closest approach is off by a mean 5.4% (the mark was 5%, the signed mean is +3.7% and the worst 13%), CCSD(T)'s by 5.4% and the ZBL formula's by 9.7%. In its changes between pairs, of a mean 0.61 Å, r²SCAN is off by 21% (the mark was a third), with the right sign in 219 of the 222 over 0.1 Å.", "doubts": ["All the methods lack spin–orbit coupling, which is strong in Os. In rough tests of six pairs with W, Pt, Pb or Bi (smeared r²SCAN without spin, in the double-zeta basis), it raised the repulsion by 8 to 48% at 2 to 5 eV, and moved it by up to 5% near 35 eV, and by at most 0.6% over 200 eV. So the last few eV are probably too low, and the free atom's spin needn't be the real one's.", "Some of these results are doubtful; see the notes after them."], "free_atoms_in_r²SCAN": {"Lu": {"spin": 1, "highest_filled_level_eV": -2.62}, "Os": {"spin": 4, "highest_filled_level_eV": -5.02}}, "energies_eV": [{"distance_Å": 0.45, "r²SCAN": 7151.9, "LDA": 7136.6, "PBE0": 7148.6, "ωB97M-V": 7152.8, "Hartree–Fock": 7155.6, "ZBL": 8447.1, "Kr–C": 6988.3, "Molière": 8941.4}, {"distance_Å": 0.5, "r²SCAN": 5026.5, "LDA": 5014.5, "PBE0": 5023.5, "ωB97M-V": 5027.1, "Hartree–Fock": 5025.4, "ZBL": 6055.0, "Kr–C": 4930.6, "Molière": 6489.0}, {"distance_Å": 0.6, "r²SCAN": 2547.7, "LDA": 2539.0, "PBE0": 2545.8, "ωB97M-V": 2548.0, "Hartree–Fock": 2546.0, "ZBL": 3280.1, "Kr–C": 2589.5, "Molière": 3525.9}, {"distance_Å": 0.7, "r²SCAN": 1366.1, "LDA": 1359.7, "PBE0": 1365.1, "ωB97M-V": 1366.9, "Hartree–Fock": 1365.8, "ZBL": 1873.8, "Kr–C": 1433.6, "Molière": 1973.3}, {"distance_Å": 0.8, "r²SCAN": 767.5, "LDA": 762.3, "PBE0": 767.1, "ωB97M-V": 768.6, "Hartree–Fock": 769.6, "MP2": 767.3, "CCSD(T)": 769.0, "ZBL": 1114.1, "Kr–C": 823.3, "Molière": 1127.8}, {"distance_Å": 0.9, "r²SCAN": 441.5, "LDA": 437.2, "PBE0": 441.6, "ωB97M-V": 442.9, "Hartree–Fock": 445.3, "MP2": 441.0, "CCSD(T)": 443.3, "ZBL": 684.2, "Kr–C": 485.3, "Molière": 654.9}, {"distance_Å": 1.0, "r²SCAN": 258.7, "LDA": 255.2, "PBE0": 259.2, "ωB97M-V": 260.3, "Hartree–Fock": 263.7, "MP2": 257.8, "CCSD(T)": 260.6, "ZBL": 431.9, "Kr–C": 291.5, "Molière": 385.0}, {"distance_Å": 1.1, "r²SCAN": 153.5, "LDA": 150.5, "PBE0": 154.2, "ωB97M-V": 155.2, "Hartree–Fock": 159.2, "MP2": 152.3, "CCSD(T)": 155.5, "ZBL": 279.4, "Kr–C": 177.5, "Molière": 228.7}, {"distance_Å": 1.2, "r²SCAN": 91.22, "LDA": 88.48, "PBE0": 91.93, "ωB97M-V": 92.92, "Hartree–Fock": 97.29, "MP2": 89.83, "CCSD(T)": 93.04, "ZBL": 184.7, "Kr–C": 109.3, "Molière": 136.9}, {"distance_Å": 1.3, "r²SCAN": 53.43, "LDA": 50.87, "PBE0": 54.15, "ωB97M-V": 55.11, "Hartree–Fock": 59.67, "MP2": 51.96, "CCSD(T)": 55.1, "ZBL": 124.6, "Kr–C": 67.85, "Molière": 82.58}, {"distance_Å": 1.4, "r²SCAN": 30.26, "LDA": 27.83, "PBE0": 30.97, "ωB97M-V": 31.91, "Hartree–Fock": 36.53, "MP2": 28.76, "CCSD(T)": 31.76, "ZBL": 85.52, "Kr–C": 42.41, "Molière": 50.09}, {"distance_Å": 1.5, "r²SCAN": 16.11, "LDA": 13.79, "PBE0": 16.8, "ωB97M-V": 17.75, "Hartree–Fock": 22.37, "MP2": 14.56, "CCSD(T)": 17.43, "ZBL": 59.66, "Kr–C": 26.66, "Molière": 30.54}, {"distance_Å": 1.6, "r²SCAN": 7.61, "LDA": 5.387, "PBE0": 8.287, "ωB97M-V": 9.256, "Hartree–Fock": 13.87, "MP2": 5.986, "CCSD(T)": 8.75, "ZBL": 42.21, "Kr–C": 16.84, "Molière": 18.71}, {"distance_Å": 1.8, "r²SCAN": -0.094, "LDA": -2.17, "PBE0": 0.547, "ωB97M-V": 1.551, "Hartree–Fock": 5.379, "MP2": -1.206, "CCSD(T)": 0.721, "ZBL": 21.89, "Kr–C": 6.795, "Molière": 7.096}, {"distance_Å": 2.0, "r²SCAN": -3.125, "LDA": -4.886, "PBE0": -2.515, "ωB97M-V": -1.566, "Hartree–Fock": 2.084, "MP2": -4.202, "CCSD(T)": -2.512, "ZBL": 11.79, "Kr–C": 2.778, "Molière": 2.726}], "closest_approach": {"about": "The turning point of a head-on collision with that energy in the centre-of-mass frame, by interpolating each method's energies.", "values": [{"energy_eV": 1, "distance_Å": {"r²SCAN": 1.757, "LDA": 1.69, "PBE0": 1.781, "ωB97M-V": 1.824, "MP2": 1.716, "CCSD(T)": 1.789, "ZBL": 2.875, "Kr–C": 2.231, "Molière": 2.212}, "formulas'_errors_in_%_of_r²SCAN's_distance": {"ZBL": 63.7, "Kr–C": 27.0, "Molière": 25.9}, "of_the_methods_but_Hartree–Fock": {"spread_in_%_of_r²SCAN's_distance": 7.6, "against_ZBL": "all stop the atoms closer together"}}, {"energy_eV": 3, "distance_Å": {"r²SCAN": 1.695, "LDA": 1.644, "PBE0": 1.713, "ωB97M-V": 1.746, "Hartree–Fock": 1.923, "MP2": 1.66, "CCSD(T)": 1.721, "ZBL": 2.473, "Kr–C": 1.983, "Molière": 1.98}, "formulas'_errors_in_%_of_r²SCAN's_distance": {"ZBL": 45.9, "Kr–C": 17.0, "Molière": 16.8}, "of_the_methods_but_Hartree–Fock": {"spread_in_%_of_r²SCAN's_distance": 6.0, "against_ZBL": "all stop the atoms closer together"}}, {"energy_eV": 10, "distance_Å": {"r²SCAN": 1.566, "LDA": 1.538, "PBE0": 1.575, "ωB97M-V": 1.589, "Hartree–Fock": 1.669, "MP2": 1.546, "CCSD(T)": 1.582, "ZBL": 2.055, "Kr–C": 1.714, "Molière": 1.729}, "formulas'_errors_in_%_of_r²SCAN's_distance": {"ZBL": 31.2, "Kr–C": 9.5, "Molière": 10.4}, "of_the_methods_but_Hartree–Fock": {"spread_in_%_of_r²SCAN's_distance": 3.2, "against_ZBL": "all stop the atoms closer together"}}, {"energy_eV": 30, "distance_Å": {"r²SCAN": 1.401, "LDA": 1.388, "PBE0": 1.405, "ωB97M-V": 1.411, "Hartree–Fock": 1.44, "MP2": 1.393, "CCSD(T)": 1.41, "ZBL": 1.702, "Kr–C": 1.474, "Molière": 1.504}, "formulas'_errors_in_%_of_r²SCAN's_distance": {"ZBL": 21.5, "Kr–C": 5.2, "Molière": 7.3}, "of_the_methods_but_Hartree–Fock": {"spread_in_%_of_r²SCAN's_distance": 1.6, "against_ZBL": "all stop the atoms closer together"}}, {"energy_eV": 100, "distance_Å": {"r²SCAN": 1.182, "LDA": 1.177, "PBE0": 1.184, "ωB97M-V": 1.186, "Hartree–Fock": 1.194, "MP2": 1.18, "CCSD(T)": 1.186, "ZBL": 1.358, "Kr–C": 1.219, "Molière": 1.262}, "formulas'_errors_in_%_of_r²SCAN's_distance": {"ZBL": 14.8, "Kr–C": 3.0, "Molière": 6.7}, "of_the_methods_but_Hartree–Fock": {"spread_in_%_of_r²SCAN's_distance": 0.7, "against_ZBL": "all stop the atoms closer together"}}, {"energy_eV": 300, "distance_Å": {"r²SCAN": 0.972, "LDA": 0.97, "PBE0": 0.972, "ωB97M-V": 0.973, "Hartree–Fock": 0.975, "MP2": 0.971, "CCSD(T)": 0.973, "ZBL": 1.083, "Kr–C": 0.994, "Molière": 1.048}, "formulas'_errors_in_%_of_r²SCAN's_distance": {"ZBL": 11.5, "Kr–C": 2.3, "Molière": 7.8}, "of_the_methods_but_Hartree–Fock": {"spread_in_%_of_r²SCAN's_distance": 0.4, "against_ZBL": "all stop the atoms closer together"}}, {"energy_eV": 1000, "distance_Å": {"r²SCAN": 0.753, "LDA": 0.752, "PBE0": 0.753, "ωB97M-V": 0.754, "Hartree–Fock": 0.754, "ZBL": 0.822, "Kr–C": 0.764, "Molière": 0.822}, "formulas'_errors_in_%_of_r²SCAN's_distance": {"ZBL": 9.1, "Kr–C": 1.5, "Molière": 9.1}, "of_the_methods_but_Hartree–Fock": {"spread_in_%_of_r²SCAN's_distance": 0.2, "against_ZBL": "all stop the atoms closer together"}}, {"energy_eV": 3000, "distance_Å": {"r²SCAN": 0.575, "LDA": 0.575, "PBE0": 0.575, "ωB97M-V": 0.575, "Hartree–Fock": 0.575, "ZBL": 0.615, "Kr–C": 0.576, "Molière": 0.627}, "formulas'_errors_in_%_of_r²SCAN's_distance": {"ZBL": 7.0, "Kr–C": 0.2, "Molière": 9.1}, "of_the_methods_but_Hartree–Fock": {"spread_in_%_of_r²SCAN's_distance": 0.1, "against_ZBL": "all stop the atoms closer together"}}]}, "momentum_transfer_cross_section": {"about": "The classical scattering integral of 1 − cos θ over the impact area, at that energy in the centre-of-mass frame, by our own quadrature. A calculated curve counts only where it's positive, so the pair's attraction is left out. The nuclear stopping is the energy that the moving atom loses to one at rest, integrated over the impact area, and so is that area times half its loss in a head-on collision. It's for the elements' mean masses, and leaves out electronic stopping.", "values": [{"energy_eV": 100, "area_Å²": {"r²SCAN": 4.92, "LDA": 4.87, "PBE0": 4.93, "ωB97M-V": 4.95, "MP2": 4.9, "CCSD(T)": 4.95, "ZBL": 6.61, "Kr–C": 5.22, "Molière": 5.53}, "formulas'_errors_in_%_of_r²SCAN's_area": {"ZBL": 34.4, "Kr–C": 6.0, "Molière": 12.5}, "nuclear_stopping": {"Lu on Os": {"energy_in_the_laboratory_eV": 192, "eV_Å²": {"r²SCAN": 471.0, "ZBL": 633.0}}, "Os on Lu": {"energy_in_the_laboratory_eV": 209, "eV_Å²": {"r²SCAN": 513.0, "ZBL": 689.0}}}}, {"energy_eV": 300, "area_Å²": {"r²SCAN": 3.4, "LDA": 3.39, "PBE0": 3.4, "ωB97M-V": 3.41, "MP2": 3.4, "CCSD(T)": 3.41, "ZBL": 4.27, "Kr–C": 3.55, "Molière": 3.89}, "formulas'_errors_in_%_of_r²SCAN's_area": {"ZBL": 25.5, "Kr–C": 4.4, "Molière": 14.4}, "nuclear_stopping": {"Lu on Os": {"energy_in_the_laboratory_eV": 576, "eV_Å²": {"r²SCAN": 978.0, "ZBL": 1230.0}}, "Os on Lu": {"energy_in_the_laboratory_eV": 626, "eV_Å²": {"r²SCAN": 1060.0, "ZBL": 1330.0}}}}, {"energy_eV": 1000, "area_Å²": {"r²SCAN": 2.1, "LDA": 2.09, "PBE0": 2.1, "ωB97M-V": 2.1, "ZBL": 2.52, "Kr–C": 2.17, "Molière": 2.47}, "formulas'_errors_in_%_of_r²SCAN's_area": {"ZBL": 19.9, "Kr–C": 3.3, "Molière": 17.8}, "nuclear_stopping": {"Lu on Os": {"energy_in_the_laboratory_eV": 1920, "eV_Å²": {"r²SCAN": 2010.0, "ZBL": 2410.0}}, "Os on Lu": {"energy_in_the_laboratory_eV": 2087, "eV_Å²": {"r²SCAN": 2190.0, "ZBL": 2620.0}}}}, {"energy_eV": 3000, "area_Å²": {"r²SCAN": 1.25, "LDA": 1.25, "PBE0": 1.25, "ωB97M-V": 1.25, "ZBL": 1.46, "Kr–C": 1.27, "Molière": 1.5}, "formulas'_errors_in_%_of_r²SCAN's_area": {"ZBL": 16.1, "Kr–C": 1.5, "Molière": 19.5}, "nuclear_stopping": {"Lu on Os": {"energy_in_the_laboratory_eV": 5759, "eV_Å²": {"r²SCAN": 3610.0, "ZBL": 4190.0}}, "Os on Lu": {"energy_in_the_laboratory_eV": 6262, "eV_Å²": {"r²SCAN": 3920.0, "ZBL": 4550.0}}}}]}, "electronic_states": {"about": "In r²SCAN. The screening is the energy as a share of the bare nuclei's repulsion. The spin is the excess of electrons with one spin over those with the other, or 2S. Where S² is well over S(S + 1), the determinant mixes several spin states, and its spin needn't be the true ground state's. Other methods' spins are given where their lowest configuration's differs. A dipole is positive if the second atom's end is. The next configuration's energy is over the lowest's, and is given only where one that was run lies within 1 eV. It has to differ in its numbers of σ, π, δ or φ electrons, or of doubly filled orbitals.", "values": [{"distance_Å": 0.45, "screening": 0.0414, "electrons": "49 σ, 62 π, 28 δ, 8 φ", "spin": 1, "S²": 1.77, "highest_filled_level_eV": -3.37, "dipole_D": 0.62, "spin_in_other_methods": {"LDA": 3, "PBE0": 3, "ωB97M-V": 3, "Hartree–Fock": 3}, "next_configuration_eV": 0.43, "starts_tried": 16}, {"distance_Å": 0.5, "screening": 0.0323, "electrons": "49 σ, 62 π, 28 δ, 8 φ", "spin": 1, "S²": 1.76, "highest_filled_level_eV": -2.95, "dipole_D": -0.92, "spin_in_other_methods": {"LDA": 3, "PBE0": 3, "ωB97M-V": 3, "Hartree–Fock": 3}, "next_configuration_eV": 0.66, "starts_tried": 18}, {"distance_Å": 0.6, "screening": 0.0197, "electrons": "51 σ, 60 π, 28 δ, 8 φ", "spin": 1, "S²": 0.75, "highest_filled_level_eV": -1.79, "dipole_D": -2.5, "next_configuration_eV": 0.2, "starts_tried": 10}, {"distance_Å": 0.7, "screening": 0.0123, "electrons": "51 σ, 60 π, 28 δ, 8 φ", "spin": 1, "S²": 0.75, "highest_filled_level_eV": -1.91, "dipole_D": -4.88, "next_configuration_eV": 0.41, "starts_tried": 7}, {"distance_Å": 0.8, "screening": 0.0079, "electrons": "51 σ, 60 π, 28 δ, 8 φ", "spin": 1, "S²": 0.75, "highest_filled_level_eV": -2.34, "dipole_D": -3.87, "next_configuration_eV": 0.84, "starts_tried": 6}, {"distance_Å": 0.9, "screening": 0.00511, "electrons": "51 σ, 60 π, 28 δ, 8 φ", "spin": 1, "S²": 0.75, "highest_filled_level_eV": -2.6, "dipole_D": -3.27, "starts_tried": 6}, {"distance_Å": 1.0, "screening": 0.00333, "electrons": "51 σ, 60 π, 28 δ, 8 φ", "spin": 1, "S²": 0.76, "highest_filled_level_eV": -2.7, "dipole_D": -3.34, "starts_tried": 6}, {"distance_Å": 1.1, "screening": 0.00217, "electrons": "51 σ, 60 π, 28 δ, 8 φ", "spin": 1, "S²": 0.76, "highest_filled_level_eV": -2.76, "dipole_D": -3.55, "starts_tried": 6}, {"distance_Å": 1.2, "screening": 0.00141, "electrons": "51 σ, 60 π, 28 δ, 8 φ", "spin": 1, "S²": 0.76, "highest_filled_level_eV": -2.84, "dipole_D": -3.7, "starts_tried": 6}, {"distance_Å": 1.3, "screening": 0.000894, "electrons": "51 σ, 60 π, 28 δ, 8 φ", "spin": 1, "S²": 0.76, "highest_filled_level_eV": -2.99, "dipole_D": -3.7, "starts_tried": 8}, {"distance_Å": 1.4, "screening": 0.000545, "electrons": "51 σ, 60 π, 28 δ, 8 φ", "spin": 1, "S²": 0.76, "highest_filled_level_eV": -3.23, "dipole_D": -3.52, "starts_tried": 13}, {"distance_Å": 1.5, "screening": 0.000311, "electrons": "51 σ, 60 π, 28 δ, 8 φ", "spin": 1, "S²": 0.76, "highest_filled_level_eV": -3.54, "dipole_D": -3.34, "starts_tried": 14}, {"distance_Å": 1.6, "screening": 0.000157, "electrons": "51 σ, 60 π, 28 δ, 8 φ", "spin": 1, "S²": 0.76, "highest_filled_level_eV": -3.89, "dipole_D": -3.3, "starts_tried": 14}, {"distance_Å": 1.8, "screening": -2.17e-06, "electrons": "51 σ, 60 π, 28 δ, 8 φ", "spin": 1, "S²": 0.76, "highest_filled_level_eV": -3.76, "dipole_D": -3.6, "next_configuration_eV": 0.19, "starts_tried": 18}, {"distance_Å": 2.0, "screening": -8.04e-05, "electrons": "52 σ, 60 π, 27 δ, 8 φ", "spin": 1, "S²": 0.79, "highest_filled_level_eV": -3.99, "dipole_D": -3.25, "spin_in_other_methods": {"Hartree–Fock": 3}, "starts_tried": 14}]}, "convergence_with_the_basis": [{"distance_Å": 0.6, "r²SCAN_eV": {"double_zeta": 2570.1, "triple_zeta": 2547.7, "quadruple_zeta": 2542.7}, "triple_over_quadruple_in_%": 0.2}, {"distance_Å": 1.0, "r²SCAN_eV": {"double_zeta": 263.6, "triple_zeta": 258.7, "quadruple_zeta": 256.0}, "triple_over_quadruple_in_%": 1.0}, {"distance_Å": 1.4, "r²SCAN_eV": {"double_zeta": 30.5, "triple_zeta": 30.26, "quadruple_zeta": 29.79}, "triple_over_quadruple_in_%": 1.6}, {"distance_Å": 1.6, "r²SCAN_eV": {"double_zeta": 7.719, "triple_zeta": 7.61, "quadruple_zeta": 7.473}, "triple_over_quadruple_in_%": 1.8}], "against_VASP": {"about": "How close VASP's PAW files can come. These are other runs than those above: r²SCAN without spin and with Fermi smearing of 0.3 eV, for the pair and its atoms, so that both codes treat spin and occupations alike. The values are free energies. VASP had its PBE-made files, a cubic box of 11 Å and the stated cutoff. Its error is against PySCF with all electrons, and includes those of its frozen cores, its overlapping spheres, its cutoff and its box, and that of PySCF's basis. The box's reached 3.5% in tests with Cs, at 3 eV. VASP's error is given as a percentage only where the all-electron repulsion is over 3 eV. A null is a run that didn't converge or finish, as VASP's may not where its spheres overlap far.", "values": [{"distance_Å": 1.2, "all_electrons_eV": 89.71, "VASP_eV": {"Lu_3 and Os at 400 eV": 48.99, "Lu and Os_pv at 400 eV": 152.3, "Lu and Os_sv_GW at 900 eV": 137.5}, "error_in_%": {"Lu_3 and Os at 400 eV": -45.4, "Lu and Os_pv at 400 eV": 69.8, "Lu and Os_sv_GW at 900 eV": 53.3}}, {"distance_Å": 1.3, "all_electrons_eV": 51.94, "VASP_eV": {"Lu_3 and Os at 400 eV": 29.48, "Lu and Os_pv at 400 eV": 90.74, "Lu and Os_sv_GW at 900 eV": 79.42}, "error_in_%": {"Lu_3 and Os at 400 eV": -43.2, "Lu and Os_pv at 400 eV": 74.7, "Lu and Os_sv_GW at 900 eV": 52.9}}, {"distance_Å": 1.4, "all_electrons_eV": 28.79, "VASP_eV": {"Lu_3 and Os at 400 eV": 16.63, "Lu and Os_pv at 400 eV": 51.38, "Lu and Os_sv_GW at 900 eV": 43.54}, "error_in_%": {"Lu_3 and Os at 400 eV": -42.2, "Lu and Os_pv at 400 eV": 78.5, "Lu and Os_sv_GW at 900 eV": 51.3}}, {"distance_Å": 1.5, "all_electrons_eV": 14.65, "VASP_eV": {"Lu_3 and Os at 400 eV": 8.286, "Lu and Os_pv at 400 eV": 27.05, "Lu and Os_sv_GW at 900 eV": 22.28}, "error_in_%": {"Lu_3 and Os at 400 eV": -43.4, "Lu and Os_pv at 400 eV": 84.6, "Lu and Os_sv_GW at 900 eV": 52.1}}, {"distance_Å": 1.6, "all_electrons_eV": 6.151, "VASP_eV": {"Lu_3 and Os at 400 eV": 2.984, "Lu and Os_pv at 400 eV": 12.59, "Lu and Os_sv_GW at 900 eV": 10.05}, "error_in_%": {"Lu_3 and Os at 400 eV": -51.5, "Lu and Os_pv at 400 eV": 104.6, "Lu and Os_sv_GW at 900 eV": 63.3}}, {"distance_Å": 1.8, "all_electrons_eV": -1.841, "VASP_eV": {"Lu_3 and Os at 400 eV": -2.529, "Lu and Os_pv at 400 eV": -0.225, "Lu and Os_sv_GW at 900 eV": -0.823}}, {"distance_Å": 2.0, "all_electrons_eV": -4.657, "VASP_eV": {"Lu_3 and Os at 400 eV": -4.878, "Lu and Os_pv at 400 eV": -4.224, "Lu and Os_sv_GW at 900 eV": -4.382}}, {"distance_Å": 2.2, "all_electrons_eV": -5.322, "VASP_eV": {"Lu_3 and Os at 400 eV": -5.446, "Lu and Os_pv at 400 eV": -5.172, "Lu and Os_sv_GW at 900 eV": -5.225}}, {"distance_Å": 2.4, "all_electrons_eV": -5.056, "VASP_eV": {"Lu_3 and Os at 400 eV": -5.107, "Lu and Os_pv at 400 eV": -4.984, "Lu and Os_sv_GW at 900 eV": -5.004}}]}, "notes_on_the_results": {"doubts": ["At 1.8 Å a coupled-cluster amplitude is over 0.25, so one determinant describes the pair poorly, and MP2 and CCSD(T) are less sure there.", "At 1.5, 1.6, 1.8, 2 Å MP2 is over 1.5 eV and over 10% from CCSD(T), so its second order isn't enough there."]}, "run_times": ["a free atom's levels in PySCF, in r²SCAN and then Hartree–Fock, to choose its frozen core, 2 runs (1 atoms): 18 to 20 s each on 16 vCPUs (AMD EPYC).", "all-electron runs of a free atom in PySCF: a search of its configurations in r²SCAN, and then LDA, PBE0, ωB97M-V, Hartree–Fock, MP2 and CCSD(T), 2 runs (1 atoms): 147 to 340 s each on 16 vCPUs (AMD EPYC, Intel Xeon).", "all-electron runs of the pair at each distance in PySCF: a search of its configurations in r²SCAN, and then LDA, PBE0, ωB97M-V, Hartree–Fock, MP2 and CCSD(T) (2 atoms): 15,653 s on 32 vCPUs (AMD EPYC).", "a search of the pair's configurations, in all-electron Hartree–Fock in PySCF (2 atoms): 11,538 s on 32 vCPUs (AMD EPYC).", "all-electron runs of a free atom in PySCF, from each high-spin filling of its s and d orbitals: r²SCAN, LDA, PBE0, ωB97M-V, Hartree–Fock, MP2 and CCSD(T), 2 runs (1 atoms): 289 to 631 s each on 16 vCPUs (AMD EPYC, Intel Xeon).", "all-electron r²SCAN single points without spin in PySCF, of the pair and its atoms (2 atoms): 1,092 s on 16 vCPUs (AMD EPYC)."]}